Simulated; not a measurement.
{"formula": "TlAgThBr6", "space_group": "P-31c", "property": "orbital make-up of the electronic states", "method": {"name": "r²SCAN+rVV10, with Löwdin's projections of the states", "program": "our DFT code", "known_error": "In our tests on 61 crystals, our DFT code and VASP agreed within 0.05 eV on a centre and 1 point on a share nine times in ten, but another choice of orbitals often changes a share by 10 to 60% of itself, and typically moves a centre by 0.1 eV, or by 0.3 for an early metal's d and 0.7 for a metal's p."}, "notes": ["Our DFT code projects the states on free atoms' orbitals, made orthogonal by Löwdin's method, and our own script averages over energy, so counts and shares are approximate.", "A shell's centre is the mean energy of the middle 80% of its filled states, over all its element's atoms, and its marks are the means around their 10% and 90% points. Its count includes its share of the bonds, so a formally empty shell has one too.", "Energies are from the valence-band top, and states are counted down to −12 eV, or −17 for Tl 6s, Tl 6p, Th 6d and Br 4p. A shell may have gaps between its marks, so its centre is a mean and needn't be a level. Weight in a distant band can pull a mark far out, and the centre too.", "The shares of the highest filled and the lowest empty state are means over any states that are degenerate with them. Those within 0.3 eV can differ, since a flatter band nearby can outweigh that state.", "In reality the 5f states of Th are much changed by spin–orbit coupling and by correlation, which are left out, so their figures are only a rough guide.", "The rest of the states lies in shells that aren't named, such as most elements' outer s, or in no orbital, as between the atoms. Most metals' empty p shells aren't projected on, so their neighbours' counts and shares take in part of that weight.", "The d shell of Th is wide enough to take in part of the neighbours' states, so its weight in the filled states can be too high.", "The f shell of Th is empty in the free atom, so its count is mixed in from other states, and its weight in the filled states depends much on the projection.", "r²SCAN puts the empty f levels of Th too low, so their share of the lowest empty states can be too high.", "These states are calculated without spin–orbit coupling, which would split Br 4p, Th 5f, Th 6d and Tl 6p.", "The remaining notes are on the crystal's structure and ground state.", "r²SCAN+rVV10 puts Cu's and Ag's filled d levels too high, so such a compound's gap is typically 1 to 2 eV too narrow, and can close.", "With spin–orbit coupling a gap in r²SCAN+rVV10 is usually too narrow, so it needn't be nearer the real one than the gap without."], "structure": {"cell": {"a": 7.274, "c": 14.092}, "sites": [["Tl", "2b", 0, 0, 0], ["Ag", "2c", "1/3", "2/3", 0.25], ["Th", "2d", "2/3", "1/3", 0.25], ["Br", "12i", 0.0017, 0.3668, 0.6311]], "relaxed_in": "r²SCAN+rVV10", "starting_structure": "a calculated one from the Alexandria database"}, "values": {"filled_shells": {"Tl 6s": {"electrons_per_atom": 2.0, "centre_eV": -3.68, "lower_mark_eV": -4.9, "upper_mark_eV": -0.7}, "Tl 6p": {"electrons_per_atom": 0.8, "centre_eV": null, "lower_mark_eV": null, "upper_mark_eV": -1.4}, "Ag 4d": {"electrons_per_atom": 9.9, "centre_eV": -2.07, "lower_mark_eV": -3.3, "upper_mark_eV": -0.5}, "Th 6d": {"electrons_per_atom": 2.1, "centre_eV": null, "lower_mark_eV": null, "upper_mark_eV": -1.7}, "Th 5f": {"electrons_per_atom": 0.6, "centre_eV": -1.76, "lower_mark_eV": -2.7, "upper_mark_eV": -0.8}, "Br 4p": {"electrons_per_atom": 5.3, "centre_eV": -2.25, "lower_mark_eV": -3.4, "upper_mark_eV": -1.0}}, "shares_within_0.3_eV_of_the_valence_band_top_percent": {"Br 4p": 57, "Ag 4d": 32, "Tl 6s": 7, "Th 5f": 1, "Th 6d": 1, "Tl 6p": 1, "the rest": 1}, "shares_within_0.3_eV_of_the_conduction_band_bottom_percent": {"Th 5f": 88, "Th 6d": 4, "Tl 6p": 2, "Br 4p": 2, "the rest": 3}, "shares_of_the_highest_filled_state_percent": {"Br 4p": 59, "Ag 4d": 28, "Tl 6s": 10, "Th 5f": 2, "the rest": 1}, "shares_of_the_lowest_empty_state_percent": {"Th 5f": 88, "Tl 6p": 3, "Th 6d": 2, "the rest": 6}}, "ground_state": {"method": "r²SCAN+rVV10", "program": "our DFT code", "energy_above_hull_meV_per_atom": 52, "magnetic_order": "none"}, "notes_on_the_results": {"notes": ["Part of Tl 6p lies far down, among the s bands, which pull its lower mark down to −14.3 eV, and can pull its centre too, which comes out at −4.67 eV, so neither is given as a value.", "Part of Th 6d lies far down, among the s bands, which pull its lower mark down to −14.5 eV, and can pull its centre too, which comes out at −4.14 eV, so neither is given as a value."]}, "run_times": {"this_property": ["Our DFT code, r²SCAN+rVV10 single point with density of states (18 atoms, 48 k-points, 324-point k-mesh for the density of states): 50 s on 16 vCPUs (Intel Xeon)."]}}